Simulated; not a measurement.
{"formula": "Cd2Zn2Te3Se", "space_group": "C2", "property": "Seebeck coefficient against doping and temperature", "of": {"carriers": "holes"}, "method": {"name": "Boltzmann equation at a constant relaxation time, on HSE06's bands with spin–orbit coupling, as our own script fitted them to its levels and r²SCAN's", "program": "The DFT code and BoltzTraP2 26.3.1"}, "notes": ["BoltzTraP2 interpolated the bands from 168 k-points that symmetry leaves distinct, and misses further points near the edges by about 1 meV.", "Each mass is that of one parabolic band with as many holes and the same conductivity or Seebeck coefficient.", "The values without an axis are for grains of all orientations side by side. In so low a symmetry the axes are the conductivity's principal ones, which are found anew at each doping and temperature.", "While one sign of carrier conducts, the coefficient depends on how the relaxation time changes with energy, and not on its length. The second set of values has scattering in proportion to the density of states, which in doped crystals missed measurements by more, nearly always falling short, and sometimes had the wrong sign.", "The highest power factor is sought among the dopings of 10¹⁷ to 10²¹ per cm³ that give the coefficient the carriers' own sign, and leave the Fermi level within 0.5 eV of the gap.", "Doping only moves the Fermi level in the static crystal's bands, which is crude at 10²¹ per cm³. Phonon drag and polarons are left out, and whether the crystal can be so doped or so heated isn't calculated.", "The remaining notes are on the crystal's structure and ground state.", "The gap in r²SCAN+rVV10 is typically 20 to 30% too narrow, by our tests.", "With spin–orbit coupling a gap in r²SCAN+rVV10 is usually too narrow, so it needn't be nearer the real one than the gap without."], "caution": "Some of these results are doubtful; see the notes after them.", "structure": {"cell": {"a": 13.68, "b": 6.223, "c": 6.215, "beta": 116.54}, "sites": [["Cd", "4c", 0.1208, 0, 0.8609], ["Zn", "4c", 0.12, 0.4766, 0.3829], ["Te", "2a", 0, 0.711, 0], ["Te", "4c", 0.2501, 0.2364, 0.2751], ["Se", "2b", 0, 0.2624, 0.5]], "relaxed_in": "r²SCAN+rVV10", "starting_structure": "a calculated one from the Open Quantum Materials Database"}, "values": {"net_doping_per_cm3": [1e+18, 1e+19, 1e+20, 1e+21], "seebeck_coefficient_microvolt_per_K": {"300 K": [430, 248, 109, 32], "600 K": [556, 361, 183, 64], "900 K": [622, 425, 237, 93]}, "seebeck_coefficient_with_scattering_by_density_of_states_microvolt_per_K": {"300 K": [320, 147, 61, 8], "600 K": [458, 267, 115, 22], "900 K": [532, 337, 161, 37]}, "seebeck_coefficient_by_axis_microvolt_per_K": {"best conducting": {"300 K": [404, 224, 99, 30], "600 K": [537, 343, 173, 62], "900 K": [609, 412, 228, 92]}, "second": {"300 K": [444, 260, 110, 33], "600 K": [562, 366, 185, 64], "900 K": [625, 428, 238, 90]}, "third": {"300 K": [477, 287, 121, 33], "600 K": [580, 383, 196, 67], "900 K": [638, 440, 248, 98]}}, "conductivity_over_relaxation_time_1e18_per_ohm_m_s": {"300 K": [0.056, 0.53, 4.7, 37], "600 K": [0.048, 0.47, 4.5, 36], "900 K": [0.044, 0.44, 4.2, 35]}, "conductivity_over_relaxation_time_by_axis_1e18_per_ohm_m_s": {"best conducting": {"300 K": [0.086, 0.78, 5.7, 39], "600 K": [0.061, 0.6, 5.3, 38], "900 K": [0.052, 0.51, 4.8, 37]}, "second": {"300 K": [0.05, 0.49, 4.7, 37], "600 K": [0.046, 0.46, 4.5, 36], "900 K": [0.043, 0.43, 4.2, 35]}, "third": {"300 K": [0.032, 0.33, 3.8, 34], "600 K": [0.036, 0.36, 3.8, 33], "900 K": [0.036, 0.36, 3.6, 32]}}, "undoped_seebeck_coefficient_microvolt_per_K": {"900 K": -565}, "undoped_seebeck_coefficient_with_scattering_by_density_of_states_microvolt_per_K": {"900 K": -863}, "undoped_seebeck_coefficient_by_axis_microvolt_per_K": {"best conducting": {"900 K": -515}, "second": {"900 K": -569}, "third": {"900 K": -616}}, "undoped_conductivity_over_relaxation_time_1e18_per_ohm_m_s": {"900 K": 0.00026}, "undoped_conductivity_over_relaxation_time_by_axis_1e18_per_ohm_m_s": {"best conducting": {"900 K": 0.00027}, "second": {"900 K": 0.00026}, "third": {"900 K": 0.00025}}, "undoped_carriers_of_each_sign_per_cm3": {"900 K": 1100000000000000.0}, "fermi_level_below_the_valence_band_top_eV": {"300 K": [-0.06, 0.01, 0.11, 0.37], "600 K": [-0.19, -0.07, 0.08, 0.36], "900 K": [-0.34, -0.16, 0.03, 0.34]}, "conductivity_mass_in_electron_masses": {"300 K": [0.5, 0.53, 0.6, 0.77], "600 K": [0.59, 0.59, 0.63, 0.78], "900 K": [0.64, 0.65, 0.67, 0.81]}, "seebeck_mass_in_electron_masses": {"300 K": [0.61, 0.67, 0.86, 1.1], "600 K": [0.81, 0.83, 0.89, 1.1], "900 K": [0.91, 0.91, 0.94, 1.1]}, "highest_power_factor_over_relaxation_time_1e10_W_per_m_K2_s": {"300 K": 5.6, "600 K": 17, "900 K": 31}, "doping_at_that_power_factor_per_cm3": {"300 K": 1e+20, "600 K": 3e+20, "900 K": 5e+20}, "seebeck_coefficient_at_that_power_factor_microvolt_per_K": {"300 K": 111, "600 K": 123, "900 K": 124}, "gap_of_these_bands_eV": 1.54}, "ground_state": {"method": "r²SCAN+rVV10", "program": "dft", "energy_above_hull_meV_per_atom": 23, "magnetic_order": "none"}, "notes_on_the_results": {"notes": ["The bands are r²SCAN's, corrected by a fit to HSE06's own levels at 37 k-points. Near the edges the fit misses a point that is left out of it by about 1 meV, on average.", "The bands have a gap of 1.54 eV, against a gap of 1.14 eV in r²SCAN with spin–orbit coupling.", "Within 0.3 eV of their top, the valence bands have maxima at Γ (one valley) and at Γ (one valley, 0.06 eV lower).", "The undoped values hang on the gap, and the coefficient above all on the assumption that electrons and holes have the same relaxation time. At 900 K they hold only for a perfect crystal, since a real one's defects can outnumber so few carriers. At 900 K the coefficient can be tens of μV/K off, since the sums count no state over 18 kT from the Fermi level. At 300 and 600 K the gap is too wide for the sums to give them."], "on_the_method": {"known_error": "In our only tests with gaps over 1 eV in r²SCAN, on three oxides and TiCoSb, whose gaps reach 2.2 eV, it fell short of all 14 measured coefficients, typically by a third."}}, "run_times": {"this_property": ["r²SCAN single point, 2 runs (8 atoms): 9 s (36 k-points) and 18 s (180 k-points) on 4 vCPUs.", "r²SCAN single point with band energies (8 atoms, 36 k-points, bands at 93 k-points): 13 s on 16 vCPUs (AMD EPYC).", "r²SCAN single point with band energies (8 atoms, 36 k-points, bands at 5 k-points): 16 s on 4 vCPUs (Intel Xeon Platinum 8488C).", "r²SCAN+SOC single point with band energies, 5 runs (8 atoms, 36 k-points): from 11 s (bands at 5 k-points) to 38 s (bands at 93 k-points) on 16 vCPUs (AMD EPYC), summing to 2.2 min.", "Gaussian-process model of a hybrid's correction to the bands, 3 runs: 1 s each on 4 vCPUs (AMD EPYC), summing to 3 s.", "HSE06+SOC single point with band energies, 2 runs (8 atoms, 16 k-points, light settings): 4.8 min (bands at 12 k-points) and 5.6 min (bands at 18 k-points) on 16 vCPUs (AMD EPYC).", "BoltzTraP2, band interpolation and Boltzmann transport (8 atoms, 8 bands, 168 irreducible k-points): 20 s on 4 vCPUs (AMD EPYC).", "BoltzTraP2, band interpolation and search for valleys (8 atoms, 8 bands, 168 irreducible k-points): 17 s on 4 vCPUs (AMD EPYC).", "Together these used 3.5 vCPU-hours."]}}